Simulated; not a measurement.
{"formula": "Pd12Cu6Te", "space_group": "R-3", "property": "Bader charges", "method": {"name": "r²SCAN, with Bader's analysis of the density", "program": "our DFT code", "known_error": "In our tests on over 100 crystals, our DFT code's and VASP's mean charges of an element differed by 0.01 e in the median, and by about 0.3 e at most, in perchlorates, where our DFT code's match a calculation with all the electrons."}, "notes": ["A Bader charge is not an oxidation state: in a salt it's usually smaller, and in an alloy it also counts how the atoms share the space.", "Our own script averages the atoms' charges, and gives any maximum of the density on a bond between two like atoms of a non-metal or metalloid to those atoms.", "Electrons between the atoms, as in an electride, count as an atom's unless the density has a maximum there.", "The values leave out spin–orbit coupling."], "values": {"mean_charges_e": {"Pd": -0.17, "Cu": 0.26, "Te": 0.46}, "mean_basin_volumes_Å3": {"Pd": 15.4, "Cu": 11.5, "Te": 17.4}}, "structure": {"cell": {"a": 11.838, "c": 6.705}, "sites": [["Pd", "18f", 0.0125, 0.1427, 0.6615], ["Pd", "18f", 0.0645, 0.5598, 0.6719], ["Cu", "18f", 0.0337, 0.2802, 0.3302], ["Te", "3a", 0, 0, 0]], "relaxed_in": "r²SCAN", "starting_structure": "a calculated one from the Alexandria database"}, "ground_state": {"method": "r²SCAN", "program": "our DFT code", "energy_above_hull_meV_per_atom": 38, "magnetic_order": "none"}, "run_times": {"this_property": ["Our DFT code, r²SCAN single point with Bader charges (19 atoms, 392 k-points): 34 s on 16 vCPUs (Intel Xeon)."]}}